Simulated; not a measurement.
{"formula": "La3Al11", "space_group": "Immm", "property": "relaxed structure and formation energy", "method": {"name": "r²SCAN", "program": "dft", "known_error": "On alloys and other crystals with few anions or none in our tests, it missed measured formation enthalpies by 0.05 eV per atom and volumes by 1.5% on average."}, "notes": ["A learned potential took the relaxation's first steps, and DFT finished it. No distortion of lower symmetry was looked for, except any that an order of spins or orbitals brings, so the crystal may be unstable against one.", "The hull is built from a list of measured and predicted phases of these elements, in the same method. Most of those were relaxed by a learned potential and then loosely by DFT, which in a few left the potential's cell as it was.", "The states at the Fermi level are averaged over about 0.1 eV.", "A label such as La1 counts that element's sites, in the structure's order.", "The formation energy is relative to double hcp La and fcc Al.", "Our list of phases has no other structure of this formula, so none was compared."], "structure": {"cell": {"a": 4.435, "b": 10.065, "c": 13.167}, "sites": [["La", "2a", 0, 0, 0], ["La", "4i", 0, 0, 0.3166], ["Al", "2d", 0.5, 0, 0.5], ["Al", "4h", 0, 0.2164, 0.5], ["Al", "8l", 0, 0.2742, 0.1358], ["Al", "8l", 0, 0.3663, 0.3338]], "relaxed_in": "r²SCAN", "before_relaxation": {"source": "a calculated one from the Materials Project", "space_group": "Immm", "cell": {"a": 4.421, "b": 10.101, "c": 13.128}, "sites": [["La", "2a", 0, 0, 0], ["La", "4i", 0, 0, 0.3167], ["Al", "2d", 0.5, 0, 0.5], ["Al", "4h", 0, 0.2162, 0.5], ["Al", "8l", 0, 0.274, 0.1366], ["Al", "8l", 0, 0.3672, 0.3344]]}}, "values": {"formation_energy_eV_per_atom": -0.414, "energy_above_hull_meV_per_atom": 0, "cohesive_energy_eV_per_atom": 4.08, "band_gap_eV": 0.0, "states_at_fermi_level_per_eV_per_atom": 0.25, "unenhanced_sommerfeld_coefficient_mJ_per_K2_per_mol_of_atoms": 0.6, "density_g_per_cm3": 4.03, "volume_Å3_per_atom": 20.99, "magnetic_order": "none", "dimensions_of_bonding": 3, "is_polar": false, "nearest_neighbours_Å": {"Al–Al": 2.66, "La–Al": 3.24}, "neighbours": {"La1": "16 Al (4 at 3.29, 8 at 3.39 and 4 at 3.61 Å)", "La2": "16 Al at 3.24 to 3.69 Å", "Al1": "8 Al (4 at 2.89 and 4 at 3.11 Å) and 4 La at 3.28 Å [cuboctahedron]", "Al2": "8 Al (2 at 2.66, 4 at 2.85 and 2 at 3.11 Å) and 4 La (2 at 3.25 and 2 at 3.61 Å)", "Al3": "6 Al at 2.66 to 2.89 Å and 4 La (2 at 3.24, 1 at 3.29 and 1 at 3.64 Å) [1 more Al at 3.58 Å]", "Al4": "5 Al (3 at 2.66, 1 at 2.69 and 1 at 2.77 Å) and 5 La (2 at 3.26, 2 at 3.39 and 1 at 3.69 Å)"}, "lowest_mixture_of_other_formulas": [{"formula": "LaAl3", "space_group": "P6_3/mmc", "share_of_atoms": 0.857, "formation_energy_eV_per_atom": -0.481, "structure_is_from": "the Materials Project"}, {"formula": "Al", "share_of_atoms": 0.143}], "energy_above_that_mixture_meV_per_atom": -2}, "measured": ["The measured enthalpy of formation is −0.425 ± 0.021 eV per atom, by direct calorimetry, taken here to be of the form with space group Immm (Borzone et al., Journal of Alloys and Compounds, 1997).", "A measured enthalpy of formation is usually for about 298 K, and from the elements in their standard states. It includes zero-point motion and the heat that the compound and its elements take up from 0 K, which a calculated formation energy leaves out.", "Measured: formation enthalpy -574 kJ/mol (give or take 0.021, by direct calorimetry)."], "notes_on_the_results": {"notes": ["The relaxed crystal is itself among the listed phases, one from the Materials Project, and the Materials Project or the COD lists a sample in its space group.", "No lower state came from starting with parallel or opposed spins.", "Its electrons could fill whole bands, but these overlap the next by at least 0.94 eV."]}, "run_times": {"relaxation_and_ground_state": ["r²SCAN single point, 4 runs (14 atoms): from 5 s (135 k-points, light settings) to 11 s (45 k-points, spin-polarised) on 4 vCPUs (AMD EPYC), summing to 26 s.", "r²SCAN single point, 9 runs: from 7 s (14 atoms, 288 k-points) to 26 s (28 atoms, 72 k-points, spin-polarised, light settings) on 16 vCPUs, summing to 2.3 min.", "r²SCAN relaxation (14 atoms, 135 k-points, 5 steps): 10 s on 16 vCPUs (AMD EPYC).", "r²SCAN single point with band energies (14 atoms, 160 k-points, bands at 148 k-points): 6 s on 16 vCPUs (AMD EPYC).", "Together these used 43 vCPU-minutes."]}}